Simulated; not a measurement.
{"formula": "Na2BaWF8", "space_group": "P-1", "property": "magnetic ground state among collinear orders", "method": {"name": "r²SCAN+U (U = 3 eV on W)", "program": "dft", "known_error": "On oxides and halides with a U in our tests, it told rightly whether a magnet has a net moment or is an antiferromagnet in 158 of 184, missed measured ordered moments by 0.3 μB on average, and gave an order to 10 of 11 that really have none. Its competing phases and elements may have used any of our builds. Put on one zero, their energies agreed within 0.13 meV per atom in nine of ten, but about one magnetic run in fifty ended in another state."}, "notes": ["The moments are spins alone, and a site's is that within a sphere whose radius is about 0.4 of its atom's shortest bond. That holds only a third to three quarters of a 4d or 5d ion's spin.", "A label such as F1 counts that element's sites, in the structure's order.", "The values with spin–orbit coupling rest on a further run, with no atom moved and the spins started along c. All the others leave it out.", "The gap in r²SCAN+U may be too narrow, but a U on Mo or W can also open a gap in a crystal that is really a metal.", "The magnetic orders were compared without spin–orbit coupling, which is strong on W, and can change which is lowest."], "caution": "Some of these results are doubtful; see the notes after them.", "structure": {"cell": {"a": 4.44, "b": 5.579, "c": 7.787, "alpha": 83.43, "beta": 85.78, "gamma": 86.17}, "sites": [["Na", "2i", 0.4519, 0.4607, 0.2322], ["Ba", "1a", 0, 0, 0], ["W", "1b", 0, 0, 0.5], ["F", "2i", 0.1096, 0.7668, 0.7124], ["F", "2i", 0.1745, 0.8011, 0.32], ["F", "2i", 0.3346, 0.2117, 0.4781], ["F", "2i", 0.4587, 0.259, 0.9957]], "relaxed_in": "r²SCAN+U (U = 3 eV on W)", "starting_structure": "a calculated one from the Alexandria database"}, "values": {"magnetic_order": "antiferromagnetic", "kind_of_order_is_decided_in_this_method": true, "net_moment_μB_per_formula_unit": 0.0, "site_moments_μB": {"W": [0.92, -0.92], "F1": [0.03, -0.03]}, "with_spin_orbit": {"sizes_of_spin_moments_μB": {"W": 0.89}}, "without_it_on_the_same_k_points": {"sizes_of_spin_moments_μB": {"W": 0.91}}, "list_of_orders": [{"order": "the ground state's order (spins opposed in all of the W–W pairs at 4.44 Å, none at 5.58 Å and all at 7.79 Å)", "energy_meV_per_magnetic_atom": -1.9}, {"order": "spins opposed in all of the W–W pairs at 4.44 Å, none at 5.58 Å and none at 7.79 Å", "energy_meV_per_magnetic_atom": -1.9}, {"order": "spins opposed in all of the W–W pairs at 4.44 Å, all at 5.58 Å and all at 7.79 Å", "energy_meV_per_magnetic_atom": -1.9}, {"order": "spins opposed in all of the W–W pairs at 4.44 Å, all at 5.58 Å and none at 7.79 Å", "energy_meV_per_magnetic_atom": -1.8}, {"order": "parallel spins", "energy_meV_per_magnetic_atom": 0}]}, "ground_state": {"method": "r²SCAN+U", "program": "dft", "energy_above_hull_meV_per_atom": 69}, "notes_on_the_results": {"notes": ["By their coarse meshes of k-points, the list's energies can be several meV off.", "Spins are opposed in all of the W–W pairs at 4.44 Å and in none at 5.58 Å. The spins form alternating (101) layers, 4.0 Å apart.", "This is the lowest state found from nine collinear starts. The list's distances and energies, per W, are from rougher runs with fewer k-points, on the structure relaxed from parallel spins. With the full k-points, and relaxed only where that promised a gain, this state lies 1.9 meV per W below parallel spins. Relaxing this order promised next to no gain, so its structure is the one to which the parallel start relaxed. The list leaves out further states, from 0.0 up.", "The electrons with a U may settle in several states, and this is the lowest that a search found in this cell."]}}